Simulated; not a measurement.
{"formula": "CaAu2GaAl", "space_group": "P4/nmm", "property": "relaxed structure and formation energy", "method": {"name": "r²SCAN", "program": "our DFT code", "known_error": "On alloys and other crystals with few anions or none in our tests, it missed measured formation enthalpies by 0.05 eV per atom and volumes by 1.5% on average. Its competing phases and elements may have used any of our builds. Put on one zero, their energies agreed within 0.13 meV per atom in nine of ten, but about one magnetic run in fifty ended in another state."}, "notes": ["A learned potential took the relaxation's first steps, and DFT finished it. No distortion of lower symmetry was looked for, except any that an order of spins or orbitals brings, so the crystal may be unstable against one.", "The values with spin–orbit coupling rest on a further run, with no atom moved. All the others leave it out. In our tests on six compounds, our DFT code and VASP differed by 0.01 eV per atom on average in the coupling's effect on the formation energy.", "The hull is built from a list of measured and predicted phases of these elements, in the same method. Most of those were relaxed by a learned potential and then loosely by DFT, which in a few left the potential's cell as it was.", "In our tests the cohesive energies of 22 transition metals missed by 0.4 eV per atom on average, and a compound carries its elements' errors in proportion.", "The states at the Fermi level are averaged over about 0.1 eV.", "A label such as Au1 counts that element's sites, in the structure's order.", "The formation energy is relative to fcc Ca, fcc Au, α-Ga and fcc Al.", "Our list of phases has no other structure of this formula, so none was compared."], "values": {"formation_energy_eV_per_atom": -0.658, "energy_above_hull_meV_per_atom": 0, "cohesive_energy_eV_per_atom": 3.73, "band_gap_eV": 0.0, "states_at_fermi_level_per_eV_per_atom": 0.39, "unenhanced_sommerfeld_coefficient_mJ_per_K2_per_mol_of_atoms": 0.92, "density_g_per_cm3": 8.74, "volume_Å3_per_atom": 20.16, "magnetic_order": "none", "formation_energy_with_spin_orbit_eV_per_atom": -0.682, "band_gap_with_spin_orbit_eV": 0.0, "states_at_fermi_level_with_spin_orbit_per_eV_per_atom": 0.4, "dimensions_of_bonding": 3, "is_polar": false, "nearest_neighbours_Å": {"Au–Ga": 2.53, "Au–Al": 2.58, "Ca–Ga": 3.3}, "neighbours": {"Ca": "4 Ga at 3.30 Å, 8 Au (4 at 3.34 and 4 at 3.41 Å) and 4 Al at 3.48 Å", "Au1": "4 Ga at 2.59 Å, 4 Au at 3.07 Å and 4 Ca at 3.41 Å [distorted cuboctahedron]", "Au2": "1 Ga at 2.53 Å, 4 Al at 2.58 Å and 4 Ca at 3.34 Å", "Ga": "5 Au (1 at 2.53 and 4 at 2.59 Å) and 4 Ca at 3.30 Å", "Al": "4 Au at 2.58 Å, 4 Al at 3.07 Å and 4 Ca at 3.48 Å [distorted cuboctahedron]"}, "lowest_mixture_of_other_formulas": [{"formula": "Ca2Au6Al3", "space_group": "R-3c", "share_of_atoms": 0.347, "formation_energy_eV_per_atom": -0.683, "structure_is_from": "OQMD"}, {"formula": "CaAuGa", "space_group": "Imm2", "share_of_atoms": 0.284, "formation_energy_eV_per_atom": -0.776, "structure_is_by_analogy": true}, {"formula": "Ca2Au3Ga5", "space_group": "Ibam", "share_of_atoms": 0.21, "formation_energy_eV_per_atom": -0.584, "structure_is_from": "Alexandria"}, {"formula": "AuAl2", "space_group": "Fm-3m", "share_of_atoms": 0.158, "formation_energy_eV_per_atom": -0.483, "structure_is_from": "the Materials Project"}], "energy_above_that_mixture_meV_per_atom": 0}, "structure": {"origin_choice": 2, "cell": {"a": 4.342, "c": 10.697}, "sites": [["Ca", "2c", 0.25, 0.25, 0.2455], ["Au", "2a", 0.75, 0.25, 0], ["Au", "2c", 0.25, 0.25, 0.6309], ["Ga", "2c", 0.25, 0.25, 0.8672], ["Al", "2b", 0.75, 0.25, 0.5]], "relaxed_in": "r²SCAN", "before_relaxation": {"source": "a calculated one from the Open Quantum Materials Database", "space_group": "P4/nmm", "origin_choice": 2, "cell": {"a": 4.37, "c": 10.85}, "sites": [["Ca", "2c", 0.25, 0.25, 0.2475], ["Au", "2a", 0.75, 0.25, 0], ["Au", "2c", 0.25, 0.25, 0.631], ["Ga", "2c", 0.25, 0.25, 0.8659], ["Al", "2b", 0.75, 0.25, 0.5]]}}, "notes_on_the_results": {"notes": ["The CaAuGa in the mixture lies 7 meV per atom below a measured form, which is in space group Pnma (COD 1510615).", "The relaxed crystal is itself among the listed phases, one from OQMD.", "No lower state came from starting with parallel spins."]}, "run_times": {"relaxation_and_ground_state": ["The learned potential PET-MAD, first guess at the structure, which DFT may not use (10 atoms): 11 s on 4 vCPUs (Intel Xeon).", "Our DFT code, r²SCAN single point, 5 runs (10 atoms): from 10 s (192 k-points, light settings) to 20 s (432 k-points) on 4 vCPUs (AMD EPYC), summing to 72 s.", "Our DFT code, r²SCAN relaxation, 2 runs (10 atoms, 5 steps): 10 s (196 k-points) and 13 s (432 k-points) on 16 vCPUs (AMD EPYC).", "Our DFT code, r²SCAN single point with band energies (10 atoms, 256 k-points, bands at 121 k-points): 11 s on 16 vCPUs (AMD EPYC).", "Our DFT code, r²SCAN single point with density of states (10 atoms, 147 k-points, 1,176-point k-mesh for the density of states): 10 s on 16 vCPUs (AMD EPYC).", "Our DFT code, r²SCAN+SOC single point with density of states (10 atoms, 147 k-points, 1,176-point k-mesh for the density of states): 31 s on 16 vCPUs (AMD EPYC).", "Together these used 26 vCPU-minutes."]}}